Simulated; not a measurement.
{"formula": "BaGaF5", "space_group": "P2_1", "property": "band gap under pressure", "method": {"name": "r²SCAN, from cells of slightly less and more volume with the shape and atoms relaxed, at 0 K", "program": "dft", "known_error": "In our tests of r²SCAN on nine mostly stiff crystals without moments, the gap's dE/d ln V was on average 1.0 eV from the measured one and its dE/dP 7 meV per GPa, though a soft crystal's error per GPa can be many times that."}, "notes": ["The remaining notes are on the crystal's structure and ground state.", "The gap of a halide in r²SCAN is typically 25 to 35% too narrow, by our tests."], "structure": {"cell": {"a": 5.402, "b": 9.664, "c": 7.544, "beta": 91.33}, "sites": [["Ba", "2a", 0.0168, 0, 0.3872], ["Ba", "2a", 0.4773, 0.6568, 0.1383], ["Ga", "2a", 0.0226, 0.368, 0.0768], ["Ga", "2a", 0.4683, 0.7631, 0.6277], ["F", "2a", 0.0186, 0.2355, 0.8958], ["F", "2a", 0.0789, 0.4842, 0.2676], ["F", "2a", 0.1799, 0.7415, 0.7888], ["F", "2a", 0.2325, 0.4721, 0.9357], ["F", "2a", 0.2434, 0.7506, 0.4345], ["F", "2a", 0.2568, 0.9488, 0.028], ["F", "2a", 0.2701, 0.267, 0.5303], ["F", "2a", 0.3134, 0.2611, 0.1662], ["F", "2a", 0.4101, 0.9494, 0.6499], ["F", "2a", 0.4823, 0.572, 0.6454]], "relaxed_in": "r²SCAN", "starting_structure": "a guess, made by putting other elements into another crystal's structure, and relaxing or resizing it with learned potentials"}, "values": {"gap_slope_with_pressure_meV_per_GPa": 52.1, "gap_slope_with_log_volume_eV": -2.49, "least_direct_gap_slope_with_log_volume_eV": -2.49, "hydrostatic_bulk_modulus_GPa": 47.8}, "ground_state": {"method": "r²SCAN", "program": "dft", "energy_above_hull_meV_per_atom": 13, "band_gap_eV": 6.95, "magnetic_order": "none"}, "notes_on_the_results": {"notes": ["With 2% less and more volume (steps of 0.02 in ln V), and the shape and atoms relaxed, the pressure changes by +0.99 and −0.93 GPa, which is a bulk modulus of 47.8 GPa. Each 1% of volume changes a by 0.05%, b by 0.71% and c by 0.24%, and the angles too.", "The r²SCAN gap changes by +51 meV when squeezed and by −49 meV when stretched, so dE/d ln V is −2.49 eV and dE/dP is 52.1 meV per GPa.", "The gap stays direct, so the least direct gap has nearly the same slope.", "The remaining notes are on the crystal's structure and ground state.", "The crystal lies 13 meV per atom above another structure of this formula, a measured one (COD 1529817) in space group P2_12_12_1."]}, "run_times": {"this_property": ["r²SCAN relaxation in a fixed cell, 9 runs (28 atoms, 96 k-points): from 36 s (2 steps) to 2.1 min (5 steps) on 16 vCPUs (Intel Xeon), summing to 12 min.", "r²SCAN single point with band energies, 3 runs (28 atoms, 24 k-points, bands at 34 k-points): 12 to 29 s each on 16 vCPUs, summing to 68 s.", "Together these used 3.6 vCPU-hours."]}}